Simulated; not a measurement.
{"formula": "C11H11N3S2", "space_group": "P-1", "property": "orbital make-up of the electronic states", "method": {"name": "r²SCAN+rVV10, with Löwdin's projections of the states", "program": "our DFT code", "known_error": "In our tests on 61 crystals, our DFT code and VASP agreed within 0.05 eV on a centre and 1 point on a share nine times in ten, but another choice of orbitals often changes a share by 10 to 60% of itself, and typically moves a centre by 0.1 eV, or by 0.3 for an early metal's d and 0.7 for a metal's p."}, "notes": ["Our DFT code projects the states on free atoms' orbitals, made orthogonal by Löwdin's method, and our own script averages over energy, so counts and shares are approximate.", "A shell's centre is the mean energy of the middle 80% of its filled states, over all its element's atoms, and its marks are the means around their 10% and 90% points. Its count includes its share of the bonds, so a formally empty shell has one too.", "What a shell has below the lowest energy that is counted, as in the 2s bands of N, O and F, is left out, so its count can be short.", "Energies are from the valence-band top, and states are counted down to −12 eV. A shell may have gaps between its marks, so its centre is a mean and needn't be a level. Weight in a distant band can pull a mark far out, and the centre too.", "The shares of the highest filled and the lowest empty state are means over any states that are degenerate with them. Those within 0.3 eV can differ, since a flatter band nearby can outweigh that state.", "The rest of the states lies in shells that aren't named, such as most elements' outer s, or in no orbital, as between the atoms.", "The remaining notes are on the crystal's structure and ground state.", "In a crystal of molecules, the gap in r²SCAN+rVV10 was typically 35 to 45% narrower than by G₀W₀ in our tests."], "values": {"filled_shells": {"C 2p": {"electrons_per_atom": 2.7, "centre_eV": -5.36, "lower_mark_eV": -9.5, "upper_mark_eV": -1.7}, "H 1s": {"electrons_per_atom": 0.7, "centre_eV": -5.88, "lower_mark_eV": -9.6, "upper_mark_eV": -3.0}, "N 2p": {"electrons_per_atom": 3.3, "centre_eV": -5.07, "lower_mark_eV": -9.9, "upper_mark_eV": -0.6}, "S 3p": {"electrons_per_atom": 4.0, "centre_eV": -2.57, "lower_mark_eV": -6.8, "upper_mark_eV": -0.2}}, "shares_within_0.3_eV_of_the_valence_band_top_percent": {"S 3p": 50, "N 2p": 39, "C 2p": 6, "H 1s": 3, "the rest": 2}, "shares_within_0.3_eV_of_the_conduction_band_bottom_percent": {"C 2p": 43, "S 3p": 30, "N 2p": 16, "H 1s": 3, "the rest": 8}, "shares_of_the_highest_filled_state_percent": {"S 3p": 52, "N 2p": 37, "C 2p": 6, "H 1s": 3, "the rest": 2}, "shares_of_the_lowest_empty_state_percent": {"C 2p": 41, "S 3p": 29, "N 2p": 17, "H 1s": 4, "the rest": 8}}, "structure": {"cell": {"a": 6.522, "b": 8.012, "c": 11.233, "alpha": 84.7, "beta": 77.43, "gamma": 71.12}, "sites": [["C", "2i", 0.0131, 0.2182, 0.4921], ["C", "2i", 0.0672, 0.3271, 0.395], ["C", "2i", 0.1475, 0.1592, 0.5778], ["C", "2i", 0.2358, 0.8348, 0.9355], ["C", "2i", 0.2552, 0.3787, 0.3831], ["C", "2i", 0.3368, 0.2087, 0.5663], ["C", "2i", 0.3181, 0.4937, 0.277], ["C", "2i", 0.3205, 0.7387, 0.8133], ["C", "2i", 0.3891, 0.3185, 0.4694], ["C", "2i", 0.4011, 0.3554, 0.0765], ["C", "2i", 0.4749, 0.8165, 0.093], ["H", "2i", 0.0386, 0.624, 0.6712], ["H", "2i", 0.1021, 0.0761, 0.6541], ["H", "2i", 0.1341, 0.8213, 0.4981], ["H", "2i", 0.099, 0.797, 0.9926], ["H", "2i", 0.1886, 0.9778, 0.9238], ["H", "2i", 0.1726, 0.5791, 0.244], ["H", "2i", 0.2072, 0.672, 0.7978], ["H", "2i", 0.3449, 0.8298, 0.7368], ["H", "2i", 0.4009, 0.5788, 0.3043], ["H", "2i", 0.4442, 0.1603, 0.6319], ["H", "2i", 0.4648, 0.6405, 0.5394], ["N", "2i", 0.2169, 0.4211, 0.0368], ["N", "2i", 0.429, 0.7712, 0.9914], ["N", "2i", 0.4669, 0.3913, 0.1741], ["S", "2i", 0.2542, 0.318, 0.9053], ["S", "2i", 0.3093, 0.9677, 0.1923]], "relaxed_in": "r²SCAN+rVV10", "starting_structure": "a measured one from the Crystallography Open Database"}, "ground_state": {"method": "r²SCAN+rVV10", "program": "our DFT code", "energy_above_hull_meV_per_atom": 214, "magnetic_order": "none"}, "run_times": {"this_property": ["Our DFT code, r²SCAN+rVV10 single point with density of states (54 atoms, 48 k-points, 360-point k-mesh for the density of states): 3.2 min on 16 vCPUs (Intel Xeon)."]}}